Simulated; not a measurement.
{"film": "amorphous In–Ga–Zn oxide (In:Ga:Zn = 1:1:2)", "defect": "one added H", "method": "Plane-wave PAW DFT in VASP 6.6.1, with the potentials In_d, Ga_d_GW, Zn, O and H, at 450 eV, in a periodic amorphous cell of about 72 metal atoms, made self-consistent at the one k-point (¼, ¼, ¼). Each run begins with a rough one in PBEsol, which in a charged cell gives a BRMIX warning, as it starts from neutral atoms. Every run is a single point at a structure that r²SCAN relaxed in our DFT code, in a cell that a learned potential had quenched. A defect's structure is a minimum from a search about one site. It needn't be the lowest there, nor its charge the stable one. The cell has one defect for about 100 O, and a uniform background cancels any charge. Its O are matched to the perfect film's by the least movement, which also names any vacant site, and a distance from the defect is from the nearest of that site and its H. The O K edge is the absorption of X-rays by one O's 1s electron, in the dipole approximation, as the mean of three polarisations. The cell is made self-consistent, without spin, with a whole 1s electron or half of one taken from that O and from the cell, in the meta-GGA r²SCAN or LAK. With that density held, the empty levels are found at four special k-points. A line's energy is its level, plus the cost in total energy of the whole hole in the same functional, plus one constant for each method, which puts crystalline ZnO's highest peak at 537.6 eV, the median of seven published spectra, which span 1.1 eV. Lines are Gaussians, 1 eV wide at half height, and there are no vibrations or excitations of a second electron. Everything is for 528 to 548 eV. The edge is where the cross-section first reaches 0.25 Mb, the mean energy is weighted by it, and a peak is a maximum that stands out by 3% of the highest. An initial-state shift is the depth of r²SCAN's 1s level with no hole, less the mean in the perfect cell. For that, the levels of the half of the atoms that lie furthest from the defect are aligned with the perfect cell's. The O is the hydroxyl's, or at a vacancy the one within 4 Å whose level the vacancy changes most, up or down. It's compared with the O at the same site of the perfect film. A film's spectrum would be the mean over all its O. The initial-state shifts aren't corrected for the charged defect's periodic images or background. In, Ga and Zn count as bonded to O within 2.65, 2.35 and 2.5 Å, and to H within 2.45, 2.2 and 2.25, and H to O within 1.3.", "film's_making": "The film is modelled by 8 cubic, periodic and stoichiometric cells of 162 atoms, with no surface and no hydrogen of their own. A learned potential cooled each from a melt, at 30 K/ps from 1,900 to 700 K, at no pressure. Most compositions were cooled more slowly, but those like this one then tend to crystallise. r²SCAN relaxed the cells to zero pressure, though a cube keeps a shear stress of about 1 GPa, and aged them: it put a vacancy (neutral, and +2) or a proton at each O, or a hydride beside each metal atom, relaxed, undid that and relaxed again, and kept any form that was over 0.04 eV lower with no O–O or metal–metal bond. A wider search can still find lower ones. A sputtered or ALD film isn't made so, and its structure may differ.", "known_errors": "At three sites in r²SCAN with a whole hole, a 3×3×3 mesh in place of the four k-points changed the cross-section by 1% on average, and moved the edge and peaks by at most 0.1 eV, though a faint peak can come or go. No larger cell was tried, and no second code has repeated a spectrum.", "lab_check": "Six measured peaks of crystalline β-Ga₂O₃, In₂O₃ and Mg(OH)₂ were compared with our nearest ones. On the scale that we had fixed beforehand, from the highest peaks of ZnO and MgO, r²SCAN's with a whole hole were 1.0 eV off on average, or 30% of the peaks' spacing, which misses our bar of 15%. That matched different peaks of MgO, so after seeing the spectra we set the scale here on ZnO alone. On it the miss is 0.5 eV (15%) with a whole hole in either functional, which is no fresh test. Half a hole does as well on the oxides, but gives no separate first peak in the hydroxide. The heights weren't checked, and we found no measured spectrum of a film like these or of a defect.", "series": "O K edges: added H atoms in amorphous In–Ga–Zn oxide (In:Ga:Zn = 1:1:2)", "cell": {"name": "cell 1, site 132, from a later search", "atoms_with_no_defect": "In18 Ga18 Zn36 O90", "side_Å": 12.81, "film's_density_g/cm³": 5.67}, "charge": "+1", "hydrogen_is": "a hydroxyl", "atoms_within_4_Å_of_the_defect_or_described_below,_by_their_numbers_in_this_cell,_xyz_in_Å": "H 162: 0.00 0.00 0.00; O 74: -0.13 -0.79 -0.64; O 78: 0.07 1.24 0.88; Zn 68: 0.16 2.28 -0.73; Zn 64: 1.04 -2.16 0.23; Zn 51: 0.64 -0.34 -2.39; In 10: -2.16 -1.55 0.08; Zn 70: -1.67 1.37 1.77; O 123: 1.72 1.34 -1.76; O 132: 2.74 -0.89 0.24; O 95: 0.90 -1.75 2.19; O 86: -2.04 -0.56 2.11; Ga 18: 2.93 0.77 -0.43; In 3: 1.54 1.60 2.31; O 150: -3.05 -0.10 -1.11; O 102: -0.77 -3.15 0.40; O 97: -1.38 2.27 -2.05; Zn 69: -0.39 -0.77 3.31; O 94: -1.09 -0.23 -3.50; O 113: 2.99 2.03 0.87; O 120: -2.71 2.53 0.69", "about_this_form": ["The film doesn't go back once this defect is undone, so its changes include a lasting rearrangement."], "O": "atom 74", "is": "a hydroxyl's O", "neighbours_(and_how_many_O_each_metal_has)": "Zn at 1.96 Å (4 O), Zn at 2.00 Å (5 O), In at 2.29 Å (6 O); H at 1.020 Å", "from_the_defect_Å": 1.02, "in_the_perfect_film": "Zn at 1.85 Å (3 O), Zn at 2.01 Å (4 O), Zn at 2.02 Å (4 O), In at 2.24 Å (6 O)", "moved_from_there_Å": 0.34, "initial-state_shift_in_r²SCAN_eV": 0.31, "of_which_the_change_from_the_perfect_film_eV": 0.22, "absorption_in_the_perfect_film": {"cross-section_in_Mb_at_every_0.5_eV_from_528_eV": {"r²SCAN, whole hole": "0.00 0.00 0.00 0.00 0.00 0.01 0.05 0.13 0.33 0.69 0.95 0.91 0.81 0.72 0.66 0.64 0.67 0.69 0.73 0.75 0.72 0.68 0.70 0.70 0.65 0.62 0.59 0.57 0.58 0.56 0.49 0.44 0.43 0.38 0.33 0.31 0.32 0.33 0.32 0.29 0.27", "r²SCAN, half a hole": "0.00 0.00 0.00 0.00 0.01 0.03 0.07 0.16 0.35 0.63 0.86 0.99 0.96 0.82 0.71 0.69 0.71 0.76 0.82 0.84 0.78 0.83 0.91 0.85 0.80 0.77 0.72 0.73 0.75 0.69 0.61 0.56 0.50 0.44 0.41 0.41 0.41 0.39 0.37 0.34 0.31", "LAK, whole hole": "0.00 0.00 0.00 0.00 0.00 0.02 0.07 0.17 0.40 0.73 0.89 0.85 0.77 0.68 0.61 0.60 0.66 0.70 0.71 0.70 0.68 0.65 0.68 0.68 0.63 0.61 0.57 0.55 0.55 0.53 0.47 0.43 0.41 0.37 0.32 0.30 0.32 0.32 0.31 0.28 0.27"}, "peaks_in_eV_(and_Mb)": {"r²SCAN, whole hole": "533.1 (0.96), 537.6 (0.75), 539.2 (0.71)", "r²SCAN, half a hole": "533.6 (1.00), 537.3 (0.85), 539.0 (0.91)", "LAK, whole hole": "533.0 (0.89), 536.8 (0.71), 539.2 (0.69), 546.4 (0.32)"}, "edge_eV": {"r²SCAN, whole hole": 531.85, "r²SCAN, half a hole": 531.77, "LAK, whole hole": 531.73}, "mean_energy_eV": {"r²SCAN, whole hole": 538.63, "r²SCAN, half a hole": 538.89, "LAK, whole hole": 538.58}}, "absorption_with_the_defect": {"cross-section_in_Mb_at_every_0.5_eV_from_528_eV": {"r²SCAN, whole hole": "0.00 0.00 0.00 0.00 0.00 0.00 0.00 0.00 0.02 0.07 0.17 0.34 0.50 0.58 0.64 0.67 0.62 0.59 0.67 0.79 0.92 1.07 1.27 1.42 1.47 1.35 1.01 0.70 0.57 0.55 0.50 0.44 0.37 0.31 0.30 0.30 0.30 0.31 0.34 0.34 0.35", "r²SCAN, half a hole": "0.00 0.00 0.00 0.00 0.00 0.00 0.00 0.02 0.05 0.11 0.20 0.32 0.41 0.53 0.64 0.66 0.56 0.52 0.58 0.63 0.71 0.87 1.03 1.12 1.19 1.28 1.37 1.34 1.20 1.05 0.89 0.70 0.54 0.48 0.45 0.42 0.41 0.42 0.42 0.41 0.45", "LAK, whole hole": "0.00 0.00 0.00 0.00 0.00 0.00 0.00 0.00 0.02 0.06 0.16 0.32 0.49 0.58 0.64 0.66 0.60 0.58 0.66 0.78 0.90 1.05 1.25 1.43 1.46 1.30 0.96 0.68 0.55 0.54 0.50 0.44 0.37 0.31 0.31 0.30 0.29 0.30 0.33 0.34 0.34"}, "peaks_in_eV_(and_Mb)": {"r²SCAN, whole hole": "535.4 (0.67), 540.0 (1.47)", "r²SCAN, half a hole": "535.3 (0.67), 541.2 (1.38)", "LAK, whole hole": "535.3 (0.66), 539.8 (1.46)"}, "edge_eV": {"r²SCAN, whole hole": 533.26, "r²SCAN, half a hole": 533.2, "LAK, whole hole": 533.3}, "mean_energy_eV": {"r²SCAN, whole hole": 539.71, "r²SCAN, half a hole": 540.37, "LAK, whole hole": 539.71}}, "change_from_the_perfect_film_eV": {"edge": {"r²SCAN, whole hole": 1.41, "r²SCAN, half a hole": 1.43, "LAK, whole hole": 1.57}, "mean energy": {"r²SCAN, whole hole": 1.07, "r²SCAN, half a hole": 1.48, "LAK, whole hole": 1.13}}, "run_times": ["r²SCAN ground state, with core levels and field gradients, in VASP, 2 runs (162 to 163 atoms): 581 to 640 s each on 16 vCPUs (AMD EPYC, Intel Xeon).", "r²SCAN single point with a core hole, and its absorption at that density, in VASP, 2 runs (162 to 163 atoms): 1,544 to 2,030 s each on 16 vCPUs (Intel Xeon).", "r²SCAN single point with half a core hole, and its absorption at that density, in VASP, 2 runs (162 to 163 atoms): 1,940 to 2,586 s each on 16 vCPUs (AMD EPYC, Intel Xeon).", "LAK single point with a core hole, and its absorption at that density, in VASP, 2 runs (162 to 163 atoms): 1,504 to 2,770 s each on 16 vCPUs (AMD EPYC).", "LAK ground state, with core levels and field gradients, in VASP, 2 runs (162 to 163 atoms): 660 to 1,320 s each on 16 vCPUs (Intel Xeon)."]}